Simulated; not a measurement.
{"subject": "Diffusion of one Zr adatom at a B step (with a triangular microfacet) of Ir(111)", "series": ["Adatoms at a B step (with a triangular microfacet) of Ir(111), in which the adatom changes", "Zr adatoms at a B step (with a triangular microfacet) of metals' close-packed faces, in which the substrate's metal changes"], "substrate": "The cell has Ir₉₆ and one adatom, in 10.84 × 12.72 Å at 90°, and is 24.9 Å high. It was cut from the fcc crystal (a = 3.834 Å in r²SCAN+rVV10), with close-packed rows along x, and its lowest 48 atoms are held. The slab is the vicinal (3 3 2) face, whose straight steps have no kinks and lie only five or six rows apart. The clean slab was relaxed in each semilocal method, also from one random shake, which found nothing lower by over 0.02 eV. No other reconstruction was tried, whatever the real face does.", "method": {"r²SCAN+rVV10": "Plane-wave PAW in the DFT code, with a cutoff of 570 eV (the middle of a smooth one), 3 × 3 k-points centred on Γ, Gaussian smearing of 0.15 eV extrapolated to zero, and a dipole correction. Sites and saddles were run without spin, unless a test of each found a lower magnetic state. Each site and saddle is converged to 0.03 eV/Å on DFT's own forces, and each saddle's DFT curvature along its path is negative or nearly zero, unless a doubt says otherwise. Forces had an SCF tolerance of 1e-6 eV an atom, which is looser than the default. Each energy had the default, and the program's search for lower electronic states.", "PBEsol": "Converged in the same way at its own lattice constant (-0.1%), with a cutoff of 420 eV. Its points began at r²SCAN+rVV10's, and it had no search of its own for other sites or paths.", "RPBE": "Converged in the same way at its own lattice constant (+1.4%), with a cutoff of 420 eV. Its points began at r²SCAN+rVV10's, and it had no search of its own for other sites or paths.", "search": "The learned potential PET-MAD-S v1.6.0 and then PET-OMAD-S v1.0.0, corrected to this case's 46 r²SCAN+rVV10 points, proposed the structures. From 18 unlike places it found 6 sites and traced 5 paths between sites, and 1 exchange with one surface atom, of which DFT followed the lowest if it came within about 0.6 eV of the hops. Every energy here is DFT's, but which sites a saddle joins, and the stability of each point in other directions, rest on that corrected potential.", "left_out": "The energies have no zero-point or thermal part, and no spin–orbit coupling. The cell is neutral, and the surface has no defects but those named."}, "known_errors": ["Against 5 measured barriers along steps, r²SCAN+rVV10's median error is 35% (0.27 eV), and against 10 measured Ehrlich–Schwoebel barriers it is 0.15 eV (120% of their mean size), with 0.68 eV the worst. PBEsol's are 39% and 136%, and RPBE's 30% and 98%. Always guessing the median measured value would err by 18% and 0.05 eV (44%), so both miss our marks. It was noticed afterwards that one measured descent probably counts from a trap at the step's brink. Counted so, r²SCAN+rVV10's median error falls to 0.10 eV (85%), which still misses. Real steps have kinks, at which descent can be easier. On flat faces, mostly of metals, r²SCAN+rVV10's barriers have a median error of 26% against 87 measurements, which misses our mark of 20%.", "Against 26 measured adsorption energies of metal atoms, nearly all on metals, r²SCAN+rVV10's median error is 26% (0.53 eV; always guessing the measured median gives 15%), and it binds too strongly in 21. That misses our mark of 10%.", "A harder search from other starts, begun on another potential, was made for 7 random cases of this sort (1 slower one had not ended, and may do worse). It changed none of 27 barriers by over 0.03 eV, and 1 more had a value in only one of the searches. Rearranged structures are only met by chance, and it met one over 0.1 eV below the usual search's lowest in none of those cases.", "In 4 random cases at steps, one more layer with a finer k-mesh and more vacuum changed barriers by a mean of 0.02 eV (4% of their mean size) and at most 0.05 eV, and adsorption energies by a mean of 0.01 eV (1% or less of their mean size) and at most 0.01 eV. It changed one case's Ehrlich–Schwoebel barriers by more, from +0.09 to -0.06 eV by a hop, and from -0.07 to -0.16 by exchange. Wider terraces weren't tried. "], "meanings": "An adsorption energy is from the clean slab and the free atom, and is negative where the atom binds. The terrace's hop runs along the step, between the first and second rows behind the edge's own. A barrier for descending counts from the lowest site at the brink, or from the terrace's if the brink has none. An Ehrlich–Schwoebel barrier is the descent's saddle less that of the terrace's hop. In an exchange the adatom takes the place of an atom of the edge, and pushes it out to the step's foot. Exchange on the terrace and along the foot isn't covered, though on some (100) faces it is the terrace's easier move.", "doubts": ["Some of these results are doubtful; see the notes after them."], "energies_eV": {"barrier for hopping on the terrace": {"r²SCAN+rVV10": 0.371, "PBEsol": 0.359, "RPBE": 0.341}, "barrier for hopping along the step's foot": {"r²SCAN+rVV10": 0.57, "PBEsol": 0.548, "RPBE": 0.501}, "barrier for descending by a hop": {"r²SCAN+rVV10": 0.82, "PBEsol": 0.8, "RPBE": 0.734}, "Ehrlich–Schwoebel barrier, by a hop": {"r²SCAN+rVV10": 0.604, "PBEsol": 0.545, "RPBE": 0.513}, "barrier for descending by exchange": {"r²SCAN+rVV10": 0.733, "PBEsol": 0.788, "RPBE": 0.69}, "Ehrlich–Schwoebel barrier, by exchange": {"r²SCAN+rVV10": 0.517, "PBEsol": 0.533, "RPBE": 0.469}, "energy at the step's foot, from the terrace": {"r²SCAN+rVV10": -0.965, "PBEsol": -0.974, "RPBE": -0.77}, "adsorption energy at the step's foot": {"r²SCAN+rVV10": -8.776, "PBEsol": -9.373, "RPBE": -7.983}}, "agreement_between_methods": ["The barrier for hopping along the step's foot spans 0.069 eV among these 3 methods, or 13% of their mean size.", "The adsorption energy at the step's foot spans 1.390 eV among these 3 methods, or 16% of their mean size.", "Of descent by a hop and descent by exchange, descent by exchange is lower in r²SCAN+rVV10 and RPBE, while the two lie within 0.02 eV in PBEsol.", "They agree on the sign of each energy that more than one of them gives."], "rates_per_second": {"about": "At 25, 100, 250 and 400 °C, for crossing one copy of that saddle from the site that its barrier counts from, by transition-state theory with no tunnelling or recrossing. Every method takes r²SCAN+rVV10's prefactors, which treat the adatom alone, on a held slab, as a quantum harmonic oscillator. The prefactors haven't been checked against measurements, and an error of 0.1 eV in a barrier changes a rate 49-fold at 25 °C and 5.6-fold at 400 °C.", "hopping on the terrace": {"prefactor": "2.5e12, 2.5e12, 2.5e12, 2.5e12 (from vibrations of 3.1, 3.2 and 7.8 THz at the site, and 3.9 and 7.8 THz across the saddle)", "r²SCAN+rVV10": "1.4e6, 2.5e7, 6.7e8, 4.2e9", "PBEsol": "2.2e6, 3.6e7, 8.7e8, 5.2e9", "RPBE": "4.3e6, 6.2e7, 1.3e9, 7.0e9", "fastest_over_slowest": "3.2, 2.5, 1.9, 1.7"}, "hopping along the step's foot": {"prefactor": "1.8e12, 1.8e12, 1.8e12, 1.8e12 (from vibrations of 2.4, 3.8 and 6.6 THz at the site, and 5.4 and 6.1 THz across the saddle)", "r²SCAN+rVV10": "4.2e2, 3.7e4, 5.9e6, 9.9e7", "PBEsol": "1.0e3, 7.3e4, 9.6e6, 1.4e8", "RPBE": "6.2e3, 3.1e5, 2.7e7, 3.3e8", "fastest_over_slowest": "15, 8.5, 4.6, 3.3"}, "descending by a hop": {"prefactor": "2.3e12, 2.3e12, 2.3e12, 2.3e12 (from vibrations of 2.8, 3.4 and 7.7 THz at the site, and 4.2 and 7.6 THz across the saddle)", "r²SCAN+rVV10": "3.2e-2, 1.9e1, 2.9e4, 1.7e6", "PBEsol": "6.9e-2, 3.6e1, 4.5e4, 2.3e6", "RPBE": "9.0e-1, 2.8e2, 1.9e5, 7.3e6", "fastest_over_slowest": "28, 15, 6.7, 4.4"}, "descending by exchange": {"prefactor": "2.5e12, 2.5e12, 2.5e12, 2.5e12 (assumed to be that for hopping on the terrace, so these rates may be tenfold off or more)", "r²SCAN+rVV10": "1.0e0, 3.2e2, 2.2e5, 8.2e6", "PBEsol": "1.2e-1, 5.7e1, 6.4e4, 3.2e6", "RPBE": "5.5e0, 1.2e3, 5.7e5, 1.7e7", "fastest_over_slowest": "45, 21, 8.8, 5.4"}}, "sites_and_saddles_in_r²SCAN+rVV10": {"terrace site": {"nearest_neighbours_A": "3 Ir at 2.50", "distance_beyond_the_edge's_row_A": -3.82, "height_over_the_edge's_row_A": 2.02, "most_displaced_atom_of_the_slab": "Ir, by 0.12 Å", "adatom's_Bader_charge_e": 1.49, "adatom's_Hirshfeld_moment_muB": 0.0, "change_in_the_work_function_eV": -1.11, "atoms_around_the_adatom_A": "Zr 0.00 0.00 0.00; Ir 1.43 -0.45 -2.00; Ir -1.43 -0.45 -2.00; Ir 0.00 1.94 -1.58; Ir 0.00 -2.73 -2.46; Ir 2.72 1.89 -1.67; Ir -2.72 1.89 -1.67; Ir 0.00 0.74 -4.08"}, "saddle on the terrace": {"energy_over_the_terrace_site_eV": 0.371, "nearest_neighbours_A": "1 Ir at 2.42, 1 Ir at 2.43, 1 Ir at 2.90", "distance_beyond_the_edge's_row_A": -3.35, "height_over_the_edge's_row_A": 2.03, "most_displaced_atom_of_the_slab": "Ir, by 0.13 Å", "adatom's_Bader_charge_e": 1.49, "adatom's_Hirshfeld_moment_muB": 0.0, "change_in_the_work_function_eV": -1.13, "adatom's_rough_share_of_the_motion_along_the_path": 0.93, "atoms_around_the_adatom_A": "Zr 0.00 0.00 0.00; Ir -0.80 1.52 -1.71; Ir 0.66 -0.93 -2.14; Ir 1.94 1.40 -1.65; Ir -2.12 -0.86 -2.10; Ir 0.60 3.69 -1.40; Ir 3.33 -0.85 -2.16; Ir -0.76 -3.18 -2.57; Ir -3.49 1.44 -1.78"}, "site at the brink": {"energy_over_the_terrace_site_eV": 0.155, "nearest_neighbours_A": "2 Ir at 2.49, 1 Ir at 2.53", "distance_beyond_the_edge's_row_A": -1.52, "height_over_the_edge's_row_A": 2.0, "most_displaced_atom_of_the_slab": "Ir, by 0.12 Å", "adatom's_Bader_charge_e": 1.46, "adatom's_Hirshfeld_moment_muB": 0.0, "change_in_the_work_function_eV": -1.14, "atoms_around_the_adatom_A": "Zr 0.00 0.00 0.00; Ir -1.43 -0.43 -1.98; Ir 1.43 -0.43 -1.98; Ir 0.00 1.91 -1.66; Ir 0.00 -2.67 -2.43; Ir -2.71 1.86 -1.68; Ir 2.72 1.86 -1.68; Ir 0.00 0.80 -4.07"}, "saddle of the descent by a hop": {"energy_over_the_terrace_site_eV": 0.975, "nearest_neighbours_A": "2 Ir at 2.37", "distance_beyond_the_edge's_row_A": 0.84, "height_over_the_edge's_row_A": 1.73, "most_displaced_atom_of_the_slab": "Ir, by 0.12 Å", "adatom's_Bader_charge_e": 1.33, "adatom's_Hirshfeld_moment_muB": 0.0, "change_in_the_work_function_eV": -1.21, "adatom's_rough_share_of_the_motion_along_the_path": 0.99, "atoms_around_the_adatom_A": "Zr 0.00 0.00 0.00; Ir -1.46 -0.51 -1.79; Ir 1.46 -0.51 -1.79; Ir 0.00 -2.73 -2.17; Ir 0.00 0.79 -3.70; Ir -2.74 -2.78 -2.20; Ir 2.74 -2.78 -2.20; Ir -4.07 -0.52 -1.85; Ir 4.07 -0.52 -1.85"}, "saddle of the descent by exchange": {"energy_over_the_terrace_site_eV": 0.888, "nearest_neighbours_A": "1 Ir at 2.42, 1 Ir at 2.56, 1 Ir at 2.62", "distance_beyond_the_edge's_row_A": -0.67, "height_over_the_edge's_row_A": 1.48, "most_displaced_atom_of_the_slab": "Ir, by 1.27 Å, with its neighbours 1 Zr at 2.42, 1 Ir at 2.53 Å", "adatom's_Bader_charge_e": 1.58, "adatom's_Hirshfeld_moment_muB": 0.0, "change_in_the_work_function_eV": -0.83, "adatom's_rough_share_of_the_motion_along_the_path": 0.26, "atoms_around_the_adatom_A": "Zr 0.00 0.00 0.00; Ir -0.25 2.15 -1.10; Ir 1.35 -1.35 -1.70; Ir -1.50 -1.33 -1.68; Ir 2.57 0.94 -1.29; Ir -2.69 0.99 -1.30; Ir -0.08 -0.14 -3.67; Ir 1.28 2.21 -3.22; Ir -0.08 -3.59 -2.09"}, "site at the step's foot": {"energy_over_the_terrace_site_eV": -0.965, "nearest_neighbours_A": "1 Ir at 2.59, 2 Ir at 2.69, 2 Ir at 2.74", "distance_beyond_the_edge's_row_A": 2.43, "height_over_the_edge's_row_A": 0.05, "most_displaced_atom_of_the_slab": "Ir, by 0.08 Å", "adatom's_Bader_charge_e": 1.63, "adatom's_Hirshfeld_moment_muB": 0.0, "change_in_the_work_function_eV": -0.54, "atoms_around_the_adatom_A": "Zr 0.00 0.00 0.00; Ir 0.00 -1.08 -2.36; Ir -1.37 1.24 -1.95; Ir 1.37 1.24 -1.95; Ir -1.37 -2.34 -0.44; Ir 1.37 -2.34 -0.44; Ir -2.72 -1.06 -2.31; Ir 2.72 -1.06 -2.31; Ir 0.00 3.53 -1.60"}, "saddle along the step's foot": {"energy_over_the_terrace_site_eV": -0.395, "nearest_neighbours_A": "2 Ir at 2.45, 2 Ir at 2.84", "distance_beyond_the_edge's_row_A": 2.36, "height_over_the_edge's_row_A": 0.07, "most_displaced_atom_of_the_slab": "Ir, by 0.12 Å", "adatom's_Bader_charge_e": 1.61, "adatom's_Hirshfeld_moment_muB": 0.0, "change_in_the_work_function_eV": -0.6, "adatom's_rough_share_of_the_motion_along_the_path": 0.97, "atoms_around_the_adatom_A": "Zr 0.00 0.00 0.00; Ir 0.00 -2.42 -0.41; Ir 0.00 1.38 -2.02; Ir -1.38 -1.00 -2.28; Ir 1.38 -1.00 -2.28; Ir -2.72 -2.32 -0.43; Ir 2.72 -2.32 -0.43; Ir -2.72 1.32 -2.01; Ir 2.72 1.32 -2.01; Ir -1.37 3.60 -1.62; Ir 1.37 3.60 -1.62"}}, "clean_surface": {"work_function_eV": {"r²SCAN+rVV10": 5.41, "PBEsol": 5.41, "RPBE": 5.15}}, "free_atom": {"moment_muB": {"r²SCAN+rVV10": 4.0, "PBEsol": 4.0, "RPBE": 2.0}, "note": "Each is that method's lowest state, while the real atom has 2 unpaired electrons (by ASE's table)."}, "notes_on_the_results": {"doubts": ["For the terrace site, saddle on the terrace and clean slab, the program warned in r²SCAN+rVV10 that it couldn't rule out a lower magnetic state."]}, "run_times": ["r²SCAN+rVV10 relaxation of a bulk metal in the DFT code (1 atoms): 12 s on 8 vCPUs (AMD EPYC).", "r²SCAN+rVV10 relaxation of a clean slab (96 atoms): 2,454 s on 16 vCPUs (AMD EPYC).", "search for sites and paths on the learned potential PET-MAD-S v1.6.0 (97 atoms): 404 s on 8 vCPUs (AMD EPYC).", "r²SCAN+rVV10 single points that steer the search in the DFT code, 8 runs (97 atoms): 16 to 43 s each on one H100.", "search for sites and paths on the learned potential PET-OMAD-S v1.0.0, corrected to the DFT points so far, 4 runs (97 atoms): 127 to 237 s each on 8 vCPUs (AMD EPYC, Intel Xeon).", "r²SCAN+rVV10 points that settle a minimum, and its search for lower states, in the DFT code, 3 runs (97 atoms): 111 to 132 s each on one H100.", "r²SCAN+rVV10 points that settle a saddle, and its search for lower states, in the DFT code, 5 runs (97 atoms): 127 to 222 s each on one H100.", "r²SCAN+rVV10 single point of a clean slab, with the search for lower states, in the DFT code (96 atoms): 2,422 s on 16 vCPUs (AMD EPYC).", "r²SCAN+rVV10 states of a free atom in the DFT code (1 atoms): 752 s on 8 vCPUs (AMD EPYC).", "r²SCAN+rVV10 single points for the adatom's vibrations in the DFT code, 6 runs (97 atoms): 35 to 43 s each on one H100.", "PBEsol relaxation of a bulk metal in the DFT code (1 atoms): 8 s on 8 vCPUs (AMD EPYC).", "PBEsol relaxation of a clean slab, 2 runs (96 atoms): 67 to 348 s each on 16 vCPUs (AMD EPYC).", "PBEsol single point of a clean slab, with the search for lower states, in the DFT code (96 atoms): 370 s on 16 vCPUs (AMD EPYC).", "PBEsol states of a free atom in the DFT code (1 atoms): 100 s on 8 vCPUs (AMD EPYC).", "PBEsol points that settle a minimum, and its search for lower states, in the DFT code, 3 runs (97 atoms): 34 to 46 s each on one H100.", "PBEsol points that settle a saddle, and its search for lower states, in the DFT code, 4 runs (97 atoms): 37 to 133 s each on one H100.", "RPBE relaxation of a bulk metal in the DFT code (1 atoms): 9 s on 8 vCPUs (AMD EPYC).", "RPBE relaxation of a clean slab, 2 runs (96 atoms): 52 to 372 s each on 16 vCPUs (AMD EPYC).", "RPBE single point of a clean slab, with the search for lower states, in the DFT code (96 atoms): 360 s on 16 vCPUs (AMD EPYC).", "RPBE states of a free atom in the DFT code (1 atoms): 22 s on 8 vCPUs (AMD EPYC).", "RPBE points that settle a minimum, and its search for lower states, in the DFT code, 3 runs (97 atoms): 30 to 42 s each on one H100.", "RPBE points that settle a saddle, and its search for lower states, in the DFT code, 4 runs (97 atoms): 37 to 84 s each on one H100."]}